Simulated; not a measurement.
{"formula": "Al2Te3", "space_group": "Cc", "property": "orbital make-up of the electronic states", "method": {"name": "r²SCAN+rVV10, with Löwdin's projections of the states", "program": "our DFT code", "known_error": "In our tests on 61 crystals, our DFT code and VASP agreed within 0.05 eV on a centre and 1 point on a share nine times in ten, but another choice of orbitals often changes a share by 10 to 60% of itself, and typically moves a centre by 0.1 eV, or by 0.3 for an early metal's d and 0.7 for a metal's p."}, "notes": ["Our DFT code projects the states on free atoms' orbitals, made orthogonal by Löwdin's method, and our own script averages over energy, so counts and shares are approximate.", "A shell's centre is the mean energy of the middle 80% of its filled states, over all its element's atoms, and its marks are the means around their 10% and 90% points. Its count includes its share of the bonds, so a formally empty shell has one too.", "Energies are from the valence-band top, and states are counted down to −17 eV. A shell may have gaps between its marks, so its centre is a mean and needn't be a level. Weight in a distant band can pull a mark far out, and the centre too.", "The shares of the highest filled and the lowest empty state are means over any states that are degenerate with them. Those within 0.3 eV can differ, since a flatter band nearby can outweigh that state.", "The rest of the states lies in shells that aren't named, such as most elements' outer s, or in no orbital, as between the atoms.", "These states are calculated without spin–orbit coupling, which would split Te 5p.", "The remaining notes are on the crystal's structure and ground state.", "The gap in r²SCAN+rVV10 is typically 20 to 30% too narrow, by our tests.", "With spin–orbit coupling a gap in r²SCAN+rVV10 is usually too narrow, so it needn't be nearer the real one than the gap without."], "values": {"filled_shells": {"Al 3p": {"electrons_per_atom": 1.8, "centre_eV": null, "lower_mark_eV": null, "upper_mark_eV": -1.6}, "Te 5s": {"electrons_per_atom": 1.7, "centre_eV": -11.05, "lower_mark_eV": -12.0, "upper_mark_eV": -6.5}, "Te 5p": {"electrons_per_atom": 4.4, "centre_eV": -2.53, "lower_mark_eV": -5.2, "upper_mark_eV": -0.6}}, "shares_within_0.3_eV_of_the_valence_band_top_percent": {"Te 5p": 91, "Al 3p": 4, "Te 5s": 1, "the rest": 3}, "shares_within_0.3_eV_of_the_conduction_band_bottom_percent": {"Al 3p": 37, "Te 5p": 22, "Te 5s": 8, "the rest": 34}, "shares_of_the_highest_filled_state_percent": {"Te 5p": 94, "Al 3p": 2, "the rest": 3}, "shares_of_the_lowest_empty_state_percent": {"Al 3p": 56, "Te 5p": 13, "Te 5s": 11, "the rest": 20}}, "structure": {"cell": {"a": 7.265, "b": 12.728, "c": 7.241, "beta": 108.63}, "sites": [["Al", "4a", 0, 0.0856, 0], ["Al", "4a", 0.0299, 0.2511, 0.5024], ["Te", "4a", 0.1306, 0.4175, 0.3615], ["Te", "4a", 0.1416, 0.2595, 0.89], ["Te", "4a", 0.1654, 0.0783, 0.3856]], "relaxed_in": "r²SCAN+rVV10", "starting_structure": "a calculated one from the Alexandria database"}, "ground_state": {"method": "r²SCAN+rVV10", "program": "our DFT code", "energy_above_hull_meV_per_atom": 0, "magnetic_order": "none"}, "notes_on_the_results": {"notes": ["Part of Al 3p lies far down, among the s bands, which pull its lower mark down to −11.4 eV, and can pull its centre too, which comes out at −4.85 eV, so neither is given as a value."]}, "run_times": {"this_property": ["Our DFT code, r²SCAN+rVV10 single point with density of states (10 atoms, 4×4×4 k-mesh, 648-point k-mesh for the density of states): 47 s on 16 vCPUs (AMD EPYC)."]}}